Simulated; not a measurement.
{"formula": "Ce3Ni6Si2", "space_group": "Im-3m", "property": "electric field gradients and quadrupole couplings", "method": {"name": "r²SCAN", "program": "our DFT code", "known_error": "In our tests on 74 crystals, none a known magnet or with a U, 83 quadrupole couplings lay typically 10% from the measured ones, but small ones can be far off, and in four salts with nearly degenerate d orbitals Fe's Mössbauer splittings were mostly 1.6 to 3 times too large."}, "notes": ["The gradients are for atoms at rest. Vzz is the tensor's principal value of largest size. A coupling is the size of eQVzz/h, for the isotope's tabulated quadrupole moment Q (Stone, IAEA, INDC(NDS)-0833, 2021).", "Spin–orbit coupling is left out, which can move the gradients at and beside Ce. In our tests it moved some heavy elements' by next to nothing, and Bi's in Bi₂Se₃ by over half.", "The gradient at Ni is less sure than the known error says. In our repeats of gradients over 0.3 × 10²¹ V/m² that passed our other checks, our DFT code's and VASP's sizes differed by over a quarter at 17 of 48 sites of Ni and 12 of 44 of Ir, against 4% of all others.", "The gradients are those of the magnetic state, whose order, uneven filling of the orbitals or slight distortion can give a site a gradient or an asymmetry that the structure's symmetry forbids. Where it makes a site's atoms differ, the largest is given. An NQR line leaves out the hyperfine field of that order, which would split it.", "The remaining notes are on the crystal's structure and ground state.", "r²SCAN leaves the 4f electron of trivalent Ce at the Fermi level, which can make an insulator a metal. A partly filled 4f shell has several states in r²SCAN, and a calculation can end in one that is up to 0.1 eV per atom above the lowest.", "r²SCAN can give a metal moments that are too large, or that the real one lacks, and can choose the wrong order."], "caution": "Some of these results are doubtful; see the notes after them.", "values": {"sites": {"Ce": {"Vzz_1e21_V_per_m2": null}, "Ni": {"Vzz_1e21_V_per_m2": -2.85, "asymmetry": 0.71, "Vzz_axis": "along ⟨110⟩", "isotope": "61Ni", "quadrupole_coupling_size_MHz": 11.2, "highest_NQR_line_MHz": 6.03}, "Si": {"Vzz_1e21_V_per_m2": -1.14, "asymmetry": 0.0}}}, "structure": {"cell": {"a": 8.77}, "sites": [["Ce", "12e", 0.2821, 0, 0], ["Ni", "24h", 0, 0.3361, 0.3361], ["Si", "8c", 0.25, 0.25, 0.25]], "relaxed_in": "r²SCAN", "starting_structure": "a measured one from the Crystallography Open Database"}, "ground_state": {"method": "r²SCAN", "program": "our DFT code", "energy_above_hull_meV_per_atom": 26, "magnetic_order": "ferromagnetic"}, "notes_on_the_results": {"notes": ["In 10²¹ V/m², Vzz comes out as +24.5 (asymmetry 0.00) at Ce. That isn't given as a value, since the f shell may be partly filled, and this calculation can't be relied on for which of its orbitals are filled.", "By Löwdin's projections, Ni's d orbitals hold 8.83 electrons, and dxy + dx²−y² − (dxz + dyz)/2 − dz² is +0.03, with z along the axis of Vzz. These counts move charge from anions to cations, so they compare only between sites with like neighbours, and to about 0.03 electron. A positive imbalance makes Vzz more positive, but uneven p orbitals, which aren't counted, often outweigh it.", "At Si, a coarser mesh of k-points may change the gradient by up to a quarter, or by 0.04 × 10²¹ V/m² where it is small."]}, "run_times": {"this_property": ["Our DFT code, r²SCAN single point with electric field gradients, 2 runs (22 atoms, spin-polarised): 58 s (7×7×7 k-mesh) and 96 s (500 k-points) on 16 vCPUs (AMD EPYC).", "Our DFT code, r²SCAN single point (22 atoms, 7×7×7 k-mesh, spin-polarised): 57 s on 16 vCPUs (AMD EPYC).", "Together these used 56 vCPU-minutes."]}}